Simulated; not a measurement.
{"formula": "CaScHfPt2", "space_group": "I-4m2", "property": "electric field gradients and quadrupole couplings", "method": {"name": "r²SCAN", "program": "dft", "known_error": "These runs use's own PAW data, which differ from the ground state's."}, "notes": ["The gradients are for atoms at rest. Vzz is the tensor's principal value of largest size. A coupling is the size of eQVzz/h, for the isotope's tabulated quadrupole moment Q (Stone, IAEA, INDC(NDS)-0833, 2021).", "Spin–orbit coupling is left out, which can move the gradients at and beside Hf and Pt. In our tests it moved some heavy elements' by next to nothing, and Bi's in Bi₂Se₃ by over half.", "We haven't compared a gradient at Pt with measurement, so the known error doesn't cover it."], "caution": "Some of these results are doubtful; see the notes after them.", "structure": {"cell": {"a": 4.519, "c": 11.021}, "sites": [["Ca", "2a", 0, 0, 0], ["Sc", "2c", 0, 0.5, 0.25], ["Hf", "2d", 0, 0.5, 0.75], ["Pt", "4e", 0, 0, 0.3813]], "relaxed_in": "r²SCAN", "starting_structure": "a calculated one from the Alexandria database"}, "values": {"sites": {"Ca": {"Vzz_1e21_V_per_m2": 1.77, "asymmetry": 0.0, "isotope": "43Ca", "quadrupole_coupling_size_MHz": 1.75, "highest_NQR_line_MHz": 0.374}, "Sc": {"Vzz_1e21_V_per_m2": 3.33, "asymmetry": 0.0, "isotope": "45Sc", "quadrupole_coupling_size_MHz": 17.7, "highest_NQR_line_MHz": 3.79}, "Hf": {"Vzz_1e21_V_per_m2": 15.0, "asymmetry": 0.0, "isotope": "177Hf", "quadrupole_coupling_size_MHz": 1220, "highest_NQR_line_MHz": 261}, "Pt": {"Vzz_1e21_V_per_m2": -22.8, "asymmetry": 0.18, "Vzz_axis": "along c (towards a neighbouring Pt)"}}}, "ground_state": {"method": "r²SCAN", "program": "dft", "energy_above_hull_meV_per_atom": 51, "magnetic_order": "none"}, "notes_on_the_results": {"notes": ["By Löwdin's projections in the DFT code, Pt's d orbitals hold 8.93 electrons, and dxy + dx²−y² − (dxz + dyz)/2 − dz² is +0.04, with z along the axis of Vzz. These counts move charge from anions to cations, so they compare only between sites with like neighbours, and to about 0.03 electron. A positive imbalance makes Vzz more positive, but uneven p orbitals, which aren't counted, often outweigh it.", "The gradient at Pt is what is left of large parts that cancel.", "At Ca, Sc and Hf, a coarser mesh of k-points may change the gradient by up to a quarter, or by 0.04 × 10²¹ V/m² where it is small."]}, "run_times": {"this_property": ["r²SCAN single point with electric field gradients (5 atoms, 3,888 k-points): 54 s on 4 vCPUs (Intel Xeon).", "r²SCAN single point with electric field gradients on a coarser k-mesh as a check (5 atoms, 1,600 k-points): 41 s on 4 vCPUs (Intel Xeon).", "r²SCAN single point (5 atoms, 864 k-points): 26 s on 4 vCPUs (AMD EPYC).", "Together these used 8.1 vCPU-minutes."]}}